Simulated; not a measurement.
{"formula": "K2FeP2O7", "space_group": "P-42_1m", "property": "surface energy and band edges", "of": {"face": "(1 0 1)", "termination": "half a plane of O, with K at 0.20 Å, half a plane of O at 1.08 Å and PO at 1.24 Å beneath it as cut"}, "method": {"name": "r²SCAN+U (U = 2.5 eV on Fe) on a slab, with HSE06 for the band edges that are marked so", "program": "dft", "known_error": "Magnets with a gap are untested, and on ten faces of other crystals ionisation energies were on average 0.8 eV too low in r²SCAN and 0.4 eV off in HSE06, and up to 1.7 and 1.1 too low. No slab in those tests had a U."}, "notes": ["The slab was started in the crystal's magnetic order, and no other was tried at the face.", "The band edges are the crystal's own, and leave out the face's states in the gap.", "The moments are sizes, for each element's outermost atoms, however deep those lie. Each is within a sphere whose radius is about 0.4 of its atom's shortest bond, so a change in that bond at the face changes the value by that alone.", "The cut isn't flat, but goes round some atoms.", "The cut breaks 17.6 K–O (2.75 to 2.94 Å) and 2.5 Fe–O (2.00 Å) bonds per nm², for the two new faces together.", "The slab is bare and stoichiometric. A learned potential (PET-OMat) chose its cut and starting positions, from which r²SCAN+U relaxed it, with its middle held. A reconstruction may have been missed.", "The remaining notes are on the crystal's structure and ground state.", "In our tests on oxides, the gap in r²SCAN with a U missed measured ones by 0.5 eV on average, and was about as often too wide as too narrow.", "r²SCAN+U can choose the wrong magnetic order, or give one to a crystal that really has none."], "caution": "Some of these results are doubtful; see the notes after them.", "structure": {"cell": {"a": 8.118, "c": 5.511}, "sites": [["K", "4e", 0.1656, 0.6656, 0.4897], ["Fe", "2a", 0, 0, 0], ["P", "4e", 0.3665, 0.8665, 0.0389], ["O", "2c", 0, 0.5, 0.863], ["O", "4e", 0.3643, 0.8643, 0.7675], ["O", "8f", 0.0763, 0.2068, 0.8385]], "relaxed_in": "r²SCAN+U (U = 2.5 eV on Fe)", "starting_structure": "a measured one from the Crystallography Open Database", "slab": {"atoms": 120, "thickness_A": 22.8, "surface_cell": {"a": 8.12, "b": 9.81, "gamma": 90.0}}}, "values": {"surface_energy_J_per_m2": 0.5, "ionisation_energy_eV": 4.87, "electron_affinity_eV": 1.47, "ionisation_energy_hse06_eV": 5.17, "electron_affinity_hse06_eV": 0.91, "gap_at_face_eV": 3.06, "empty_surface_states_below_conduction_bottom_eV": 0.33, "tensile_surface_stress_averaged_over_directions_N_per_m": 0.3, "outer_atoms_move_out_from_slab_middle_A": {"O": -0.14}, "moment_within_spheres_of_topmost_atoms_μB": {"Fe": 3.32}, "their_moment_within_spheres_in_the_crystal_μB": {"Fe": 3.38}}, "ground_state": {"method": "r²SCAN+U", "program": "dft", "energy_above_hull_meV_per_atom": 0, "magnetic_order": "antiferromagnetic"}, "notes_on_the_results": {"notes": ["In HSE06 the crystal and the slab may have their open shells in different states, so its band edges are less sure.", "In the slab's middle, the orbitals that have a U started from the crystal's own filling. Near its faces they went on from a thinner slab's, which had started from that too. The free atoms were slightly shaken. Some or all of the outer Fe ions ended in another filling than the crystal's. The outer ions' other fillings weren't searched, and one may lie lower.", "The remaining notes are on the crystal's structure and ground state.", "Learned potentials relaxed some other structures of this formula and put them higher, and DFT didn't calculate them, so one may still be lower."]}, "run_times": {"this_property": ["The learned potential PET-OMat, first guess at the structure, which DFT may not use (24 atoms): 14 s on 4 vCPUs (AMD EPYC).", "The learned potential PET-OMat, screening and relaxations of candidate slabs, 4 runs: from 2.5 min (at most 96 atoms, 1 face) to 11 min (at most 96 atoms, 10 faces) on 16 vCPUs (Intel Xeon), summing to 22 min.", "r²SCAN+U relaxation in a fixed cell, 9 runs (spin-polarised): from 44 s (24 atoms, 36 k-points, 6 steps) to 9.3 min (120 atoms, 4 k-points, cell with vacuum, 8 steps) on 16 vCPUs, summing to 24 min.", "r²SCAN+U single point, 2 runs (24 atoms, spin-polarised): 24 s (45 k-points) and 45 s (36 k-points) on 4 vCPUs (Intel Xeon).", "r²SCAN+U single point, 10 runs (spin-polarised): from 24 s (72 atoms, 4 k-points, cell with vacuum) to 9.8 min (120 atoms, 9 k-points, cell with vacuum) on 16 vCPUs, summing to 20 min.", "r²SCAN+U single point with band energies, 3 runs (spin-polarised, cell with vacuum): from 86 s (72 atoms, 9 k-points, bands at 20 k-points) to 10 min (120 atoms, 9 k-points, bands at 17 k-points) on 16 vCPUs, summing to 13 min.", "r²SCAN+U single point with band energies, 2 runs (24 atoms, bands at 1 k-point, spin-polarised): 15 s (16 k-points) and 24 s (36 k-points) on 4 vCPUs (Intel Xeon).", "HSE06 single point with band energies (24 atoms, 16 k-points, bands at 2 k-points, spin-polarised): 63 s on 16 vCPUs (AMD EPYC).", "HSE06 single point, 2 runs (48 atoms, spin-polarised, cell with vacuum): 43 min (6 k-points) and 51 min (4 k-points) on 16 vCPUs (Intel Xeon).", "HSE06 single point (72 atoms, 4 k-points, spin-polarised, cell with vacuum): 3.2 h on 32 vCPUs (Intel Xeon).", "Together these used 149 vCPU-hours.", "These runs were for 3 cuts of its faces together."]}}